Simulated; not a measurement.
{"formula": "Ag2Te", "space_group": "P42_12", "property": "Bader charges", "method": {"name": "r²SCAN+rVV10, with Bader's analysis of the density", "program": "our DFT code", "known_error": "In our tests on over 100 crystals, our DFT code's and VASP's mean charges of an element differed by 0.01 e in the median, and by about 0.3 e at most, in perchlorates, where our DFT code's match a calculation with all the electrons."}, "notes": ["A Bader charge is not an oxidation state: in a salt it's usually smaller, and in an alloy it also counts how the atoms share the space.", "Our own script averages the atoms' charges, and gives any maximum of the density on a bond between two like atoms of a non-metal or metalloid to those atoms.", "Electrons between the atoms, as in an electride, count as an atom's unless the density has a maximum there.", "The values leave out spin–orbit coupling.", "The remaining notes are on the crystal's structure and ground state.", "r²SCAN+rVV10 puts Cu's and Ag's filled d levels too high, so such a compound's gap is typically 0.6 to 1.1 eV too narrow, and can close."], "values": {"mean_charges_e": {"Ag": 0.11, "Te": -0.21}, "mean_basin_volumes_Å3": {"Ag": 21.1, "Te": 33.7}}, "structure": {"cell": {"a": 5.644, "c": 4.764}, "sites": [["Ag", "4e", 0.1841, 0.1841, 0], ["Te", "2c", 0, 0.5, 0.3732]], "relaxed_in": "r²SCAN+rVV10", "starting_structure": "a guess, made by putting other elements into another crystal's structure, and relaxing or resizing it with learned potentials"}, "ground_state": {"method": "r²SCAN+rVV10", "program": "our DFT code", "energy_above_hull_meV_per_atom": 46, "magnetic_order": "none"}, "notes_on_the_results": {"notes": ["The remaining notes are on the crystal's structure and ground state.", "The crystal's relaxation began in space group P2_1 with 6 atoms in the primitive cell, and ended within 0.03 Å of the higher symmetry of space group P42_12.", "The crystal lies 46 meV per atom above another structure of this formula, a measured one (COD 2001429) in space group P2_1/c."]}, "run_times": {"this_property": ["Our DFT code, r²SCAN+rVV10 single point with Bader charges (6 atoms, 588 k-points): 14 s on 16 vCPUs (AMD EPYC)."]}}